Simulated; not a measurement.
{"material": "amorphous SiO₂/largely crystalline HfO₂ with an oxide layer of 75% Gd and 25% Mg", "family": "dipole layers between amorphous silica and largely crystalline hafnia", "design": {"dopant": "Gd", "codopant": "Mg", "share": 25}, "added_cations_1e14_per_cm2": {"Gd": 5.44, "Mg": 1.81}, "method": "Learned potentials made this structure. NEP89 quenched the two films, and PET-MAD relaxed them, and then, with every mass set to 25 u, melted the middle of the stack at 5000 K, held it at 3200 K for 4.5 ps, cooled it to 1400 K in 9 ps and then to 100 K, and relaxed it. r²SCAN in VASP at 420 eV (PAW, Γ point, dipole correction) then relaxed it for up to 12 steps, towards 0.12 eV/Å. Atoms tagged 0 stayed where the potentials put them, and those tagged 2 moved as one body. A threshold shift is the vacuum step of a blank, which is the same stack with a layer of HfO₂, less this stack's. The learned potential is poor for open 4f shells, so it melted Y in place of Gd, and only the DFT relaxation tells the two apart. There Gd is trivalent, with its 4f electrons held in the core, so their levels are left out of the gap. Our DFT code has no PAW file of Eu, Gd or Yb with 4f in the core, so VASP calculated these cells. The undoped ones are our DFT code's.", "check_against_measurements": "This method missed its check: for six elements, differences between mean shifts were 0.32 V off, where 0.25 was allowed and predicting no change gives 0.44. That supports a large change's direction, and not its size. The other quantities are unchecked. Measured with Gd alone, in other stacks: about −0.35 V from a cap of unknown dose, though +0.11 V without the gate's silicon overlayer (Caraveo-Frescas et al., Applied Physics Letters, 2012).", "limits": "There is no silicon channel, gate metal or fixed charge, and the layer was put at the interface by hand. The potentials have no explicit long-range electrostatics. PET-MAD's energies favour large dipoles more than r²SCAN's do, so it probably exaggerates differences between layers. The slab's free faces can set its gap. The melt's height is fixed by an assumed volume for each oxide, which the added thickness mostly repeats.", "note": "This is one small glass. Its step scatters from glass to glass by 0.6 to 1.2 V, depending on the layer, so only the mean of many is a prediction. A state's shares are of its weight inside VASP's PAW spheres, and another division would give other shares.", "zero_of_the_shifts": "The blank only adds HfO₂ to HfO₂, which should shift nothing, yet its vacuum step lies 0.26 ± 0.05 V from that of the stack with no layer, for an unknown cause. So the zero of these shifts is unsure by about that much, and those from the blank were mostly more negative than the measured ones.", "threshold_shift_of_all_cells_V": {"mean": -0.456, "standard_error": 0.075, "cells": 126, "mean_from_the_stack_with_no_layer": -0.186}, "r2SCAN": {"vacuum_step_hafnia_less_silica_eV": -1.889, "slab_gap_eV": 3.828, "highest_filled_state_shares": {"O": 0.89, "Si": 0.0, "Hf": 0.02, "Gd": 0.08, "Mg": 0.0}, "lowest_empty_state_shares": {"O": 0.14, "Si": 0.0, "Hf": 0.85, "Gd": 0.01, "Mg": 0.0}, "threshold_shift_V": 0.612, "largest_force_left_eV_per_angstrom": 0.265, "dopants": {"Gd": {"effective_coordination_number": 5.33, "oxygen_bond_angstrom": 2.273, "share_of_its_oxygens_on_Si": 0.27, "share_of_its_oxygens_on_Hf": 0.73}, "Mg": {"effective_coordination_number": 4.08, "oxygen_bond_angstrom": 2.046, "share_of_its_oxygens_on_Si": 0.25, "share_of_its_oxygens_on_Hf": 0.75}}, "Si_O_Si_bridges": 44, "oxygens_on_one_Si": 8, "O_O_bonds": 0}, "structure_from_the_learned_potentials": {"cell_angstrom": [10.5, 10.5, 29.0], "elements": "O O O O O O Si O Si Si Si O O O O O Si Si Si O O O O O O Si Si Si O O O Si O O O O Si O O O O Si O O O O Si Si O O Si Si O O Si O O O O O Si Si Si Si O O O Si O O O Si O O Hf O O Hf Hf Hf O O O Hf O O O O Hf O O O Hf O O Hf O O O O Hf O Hf O O Hf O O O O O O Hf Hf Hf O Hf Hf O O O Hf Hf O Hf O O O Hf O Hf O O O O O O O O Hf Hf O O Hf O O O O Gd O Mg O O O Gd Gd O O O Mg Gd Gd Gd", "tags": "0100011001001011101011011001110111101000011011110111000011000001101010102222111211211221221221212221112212222111221111111222111212112121212222111111111111111111111", "positions_angstrom": [[2.609, 7.785, 8.27], [7.143, 4.879, 11.59], [5.663, 5.964, 8.487], [4.306, 8.141, 6.322], [8.296, 1.01, 6.159], [7.164, 7.622, 11.985], [8.735, 1.097, 11.881], [8.242, 5.737, 7.482], [5.286, 4.387, 8.421], [10.278, 4.721, 11.782], [10.488, 8.053, 6.436], [6.395, 3.799, 7.412], [3.759, 0.747, 12.827], [2.153, 3.563, 5.702], [5.678, 3.673, 9.841], [1.253, 9.832, 9.413], [2.694, 4.48, 11.364], [8.825, 5.439, 5.996], [1.274, 8.202, 9.132], [3.838, 4.085, 7.759], [4.653, 1.127, 10.28], [3.863, 5.463, 11.932], [0.274, 1.742, 5.992], [9.403, 6.12, 11.765], [5.748, 9.59, 12.969], [6.728, 1.001, 6.489], [0.624, 3.317, 6.236], [4.122, 9.679, 13.24], [7.825, 6.756, 9.739], [9.924, 0.766, 10.842], [6.477, 1.127, 8.117], [5.647, 0.253, 9.303], [1.352, 5.099, 12.101], [6.541, 9.851, 10.366], [3.005, 2.915, 11.672], [6.797, 8.0, 7.506], [0.988, 3.536, 9.33], [1.538, 8.068, 5.918], [9.853, 0.628, 8.186], [2.889, 5.972, 6.247], [6.051, 10.086, 6.065], [3.965, 5.729, 13.581], [1.28, 1.951, 9.501], [4.785, 4.361, 5.342], [3.393, 8.618, 12.31], [2.27, 4.442, 9.796], [4.224, 1.841, 11.724], [0.326, 0.64, 9.485], [9.567, 6.902, 5.698], [10.262, 3.998, 10.315], [6.836, 9.208, 11.844], [7.856, 6.328, 11.285], [9.976, 4.324, 5.666], [4.895, 9.647, 8.386], [7.15, 6.618, 8.299], [6.222, 2.207, 5.505], [4.047, 4.258, 14.299], [1.157, 7.509, 10.547], [7.487, 4.775, 5.233], [0.604, 3.731, 7.79], [3.409, 4.463, 6.225], [5.507, 8.925, 7.068], [6.265, 3.812, 5.791], [6.571, 3.405, 11.198], [2.551, 6.397, 14.099], [0.049, 7.833, 8.088], [8.216, 10.017, 12.259], [2.859, 7.511, 6.686], [9.824, 3.846, 13.002], [9.984, 9.557, 6.087], [7.763, 2.238, 11.212], [9.77, 0.587, 6.579], [8.872, 3.618, 21.753], [1.88, 8.869, 21.76], [7.123, 10.282, 22.238], [3.623, 1.223, 23.767], [0.174, 4.778, 20.028], [3.918, 0.917, 17.98], [1.883, 3.409, 19.702], [5.374, 2.37, 23.341], [1.677, 7.011, 18.292], [7.183, 4.742, 20.117], [3.628, 8.914, 23.718], [0.177, 5.67, 18.027], [3.692, 5.784, 16.447], [1.876, 6.147, 21.95], [7.126, 6.473, 23.763], [7.816, 4.357, 15.038], [7.124, 5.032, 22.237], [1.875, 3.619, 21.756], [8.86, 4.611, 18.116], [5.378, 3.616, 21.754], [3.624, 10.282, 22.242], [6.929, 7.573, 19.59], [8.874, 8.867, 21.757], [7.402, 6.029, 18.408], [0.126, 6.473, 23.765], [5.373, 0.895, 21.953], [7.125, 1.224, 23.763], [0.046, 5.3, 16.034], [9.687, 9.805, 14.222], [1.892, 4.387, 17.937], [8.874, 2.37, 23.338], [3.626, 3.665, 23.712], [3.735, 7.446, 20.022], [1.877, 7.618, 23.343], [1.875, 0.897, 21.952], [0.124, 1.225, 23.765], [3.626, 6.471, 23.763], [1.19, 2.414, 15.197], [4.544, 7.83, 17.729], [3.642, 4.734, 20.067], [0.125, 10.284, 22.241], [3.625, 5.032, 22.237], [8.682, 8.735, 19.648], [0.016, 9.749, 19.937], [5.449, 3.509, 19.593], [1.986, 0.563, 15.4], [5.541, 5.004, 18.176], [3.697, 10.138, 19.936], [1.046, 9.763, 13.714], [5.376, 7.619, 23.339], [1.875, 2.37, 23.341], [0.124, 8.915, 23.716], [5.217, 8.727, 19.5], [3.519, 2.286, 19.41], [5.623, 2.242, 17.974], [8.875, 0.894, 21.95], [3.58, 6.127, 18.417], [5.373, 8.867, 21.754], [7.104, 0.88, 18.524], [7.063, 10.06, 20.142], [5.376, 6.144, 21.948], [0.276, 2.212, 19.525], [7.122, 8.916, 23.713], [2.03, 10.438, 17.52], [7.125, 3.666, 23.715], [7.157, 2.252, 20.01], [0.122, 3.666, 23.712], [0.124, 5.034, 22.238], [8.875, 7.619, 23.342], [8.876, 6.146, 21.951], [9.326, 7.113, 18.64], [8.926, 3.293, 19.618], [5.516, 2.717, 12.219], [9.377, 7.924, 14.454], [7.208, 6.483, 16.525], [8.702, 2.006, 17.93], [5.825, 4.893, 15.694], [5.514, 10.189, 17.989], [8.756, 6.202, 15.261], [10.352, 0.218, 15.855], [3.501, 1.596, 16.188], [3.664, 9.521, 14.822], [10.37, 0.567, 18.041], [9.479, 3.025, 14.873], [5.18, 6.574, 14.246], [9.157, 1.315, 13.444], [8.521, 9.886, 18.049], [4.192, 7.686, 15.716], [2.18, 4.439, 15.556], [1.525, 7.731, 12.627], [2.012, 8.784, 19.52]]}, "structure_after_r2SCAN": {"cell_angstrom": [10.5, 10.5, 29.0], "elements": "O O O O O O Si O Si Si Si O O O O O Si Si Si O O O O O O Si Si Si O O O Si O O O O Si O O O O Si O O O O Si Si O O Si Si O O Si O O O O O Si Si Si Si O O O Si O O O Si O O Hf O O Hf Hf Hf O O O Hf O O O O Hf O O O Hf O O Hf O O O O Hf O Hf O O Hf O O O O O O Hf Hf Hf O Hf Hf O O O Hf Hf O Hf O O O Hf O Hf O O O O O O O O Hf Hf O O Hf O O O O Gd O Mg O O O Gd Gd O O O Mg Gd Gd Gd", "tags": "0100011001001011101011011001110111101000011011110111000011000001101010102222111211211221221221212221112212222111221111111222111212112121212222111111111111111111111", "positions_angstrom": [[2.609, 7.785, 8.27], [7.085, 4.949, 11.575], [5.663, 5.964, 8.487], [4.306, 8.141, 6.322], [8.296, 1.01, 6.159], [7.253, 7.696, 11.96], [8.733, 1.202, 11.849], [8.242, 5.737, 7.482], [5.286, 4.387, 8.421], [10.35, 4.721, 11.763], [10.488, 8.053, 6.436], [6.395, 3.799, 7.412], [3.694, 0.847, 12.745], [2.153, 3.563, 5.702], [5.656, 3.674, 9.837], [1.211, 9.804, 9.468], [2.736, 4.596, 11.229], [8.825, 5.439, 5.996], [1.268, 8.185, 9.123], [3.838, 4.085, 7.759], [4.677, 1.134, 10.261], [3.916, 5.631, 11.642], [0.274, 1.742, 5.992], [9.394, 6.065, 11.798], [5.716, 9.682, 12.806], [6.728, 1.001, 6.489], [0.624, 3.317, 6.236], [4.086, 9.751, 13.006], [7.847, 6.762, 9.73], [9.921, 0.83, 10.829], [6.477, 1.127, 8.117], [5.657, 0.257, 9.279], [1.422, 5.15, 12.054], [6.611, 9.868, 10.282], [3.076, 3.041, 11.57], [6.797, 8.0, 7.506], [0.996, 3.532, 9.313], [1.538, 8.068, 5.918], [9.853, 0.628, 8.186], [2.889, 5.972, 6.247], [6.051, 10.086, 6.065], [4.084, 5.933, 13.268], [1.304, 1.947, 9.488], [4.785, 4.361, 5.342], [3.357, 8.722, 12.063], [2.25, 4.499, 9.697], [4.239, 1.922, 11.651], [0.33, 0.647, 9.485], [9.567, 6.902, 5.698], [10.284, 4.011, 10.298], [6.876, 9.265, 11.77], [7.876, 6.357, 11.278], [9.976, 4.324, 5.666], [4.895, 9.647, 8.386], [7.15, 6.618, 8.299], [6.222, 2.207, 5.505], [4.19, 4.459, 13.976], [1.11, 7.393, 10.474], [7.487, 4.775, 5.233], [0.604, 3.731, 7.79], [3.409, 4.463, 6.225], [5.507, 8.925, 7.068], [6.265, 3.812, 5.791], [6.573, 3.458, 11.177], [2.698, 6.581, 13.864], [0.049, 7.833, 8.088], [8.211, 10.12, 12.219], [2.859, 7.511, 6.686], [10.032, 3.786, 12.971], [9.984, 9.557, 6.087], [7.796, 2.34, 11.155], [9.77, 0.587, 6.579], [9.072, 3.953, 21.279], [2.079, 9.204, 21.286], [7.323, 10.618, 21.764], [3.823, 1.558, 23.293], [0.358, 5.134, 19.595], [4.142, 1.247, 17.505], [2.064, 3.725, 19.264], [5.574, 2.705, 22.867], [1.89, 7.321, 17.848], [7.39, 5.077, 19.664], [3.828, 9.249, 23.244], [0.367, 6.018, 17.622], [3.847, 5.995, 16.114], [2.076, 6.482, 21.476], [7.325, 6.809, 23.288], [7.956, 4.611, 14.686], [7.324, 5.368, 21.763], [2.075, 3.954, 21.282], [9.048, 4.954, 17.681], [5.578, 3.951, 21.28], [3.824, 10.617, 21.768], [7.136, 7.939, 19.12], [9.074, 9.202, 21.282], [7.612, 6.387, 17.964], [0.326, 6.808, 23.29], [5.573, 1.23, 21.478], [7.325, 1.559, 23.289], [0.21, 5.58, 15.667], [9.869, 9.939, 13.942], [2.024, 4.7, 17.544], [9.074, 2.706, 22.864], [3.826, 4.0, 23.238], [3.95, 7.784, 19.603], [2.077, 7.953, 22.868], [2.075, 1.232, 21.478], [0.324, 1.56, 23.291], [3.826, 6.807, 23.289], [1.204, 2.5, 15.259], [4.724, 8.13, 17.314], [3.831, 5.046, 19.627], [0.325, 10.619, 21.767], [3.825, 5.368, 21.762], [8.874, 9.096, 19.19], [0.196, 10.116, 19.505], [5.644, 3.84, 19.134], [2.144, 0.714, 15.05], [5.754, 5.352, 17.783], [3.947, 10.486, 19.489], [1.163, 10.088, 13.335], [5.575, 7.954, 22.864], [2.075, 2.705, 22.866], [0.324, 9.25, 23.242], [5.42, 9.058, 19.047], [3.694, 2.636, 18.902], [5.823, 2.6, 17.498], [9.074, 1.229, 21.476], [3.763, 6.444, 18.034], [5.573, 9.202, 21.279], [7.302, 1.212, 18.047], [7.265, 10.421, 19.679], [5.575, 6.48, 21.474], [0.414, 2.593, 19.137], [7.322, 9.251, 23.239], [2.301, 10.727, 17.17], [7.325, 4.002, 23.24], [7.36, 2.592, 19.517], [0.322, 4.001, 23.237], [0.324, 5.369, 21.764], [9.075, 7.954, 22.867], [9.076, 6.481, 21.476], [9.527, 7.468, 18.216], [9.097, 3.655, 19.176], [5.561, 2.712, 12.2], [9.819, 8.009, 13.956], [7.439, 6.788, 16.087], [8.873, 2.373, 17.37], [5.969, 5.105, 15.365], [5.736, 10.518, 17.521], [8.974, 6.386, 14.817], [10.637, 0.098, 15.595], [3.709, 1.808, 15.693], [3.652, 9.586, 14.593], [10.614, 0.953, 17.617], [9.474, 3.138, 14.902], [5.302, 6.789, 13.903], [9.123, 1.412, 13.425], [8.716, 10.257, 17.611], [4.272, 7.84, 15.359], [2.292, 4.58, 15.223], [1.425, 7.83, 12.53], [2.212, 9.136, 19.029]]}, "run_times": ["melt and quench of 2 cells with the learned potential PET-MAD, 64 runs (163 atoms): 2,871 to 4,697 s each on 4 vCPUs (AMD EPYC).", "r²SCAN relaxation in VASP, 126 runs (163 atoms): 988 to 4,144 s each on 16 vCPUs (AMD EPYC, Intel Xeon).", "HSE06 single point in VASP, 4 runs (163 atoms): 1,244 to 1,640 s each on 16 vCPUs (AMD EPYC, Intel Xeon)."]}